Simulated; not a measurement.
{"formula": "ScNi4Cu2", "space_group": "I4/mmm", "property": "orbital make-up of the electronic states", "method": {"name": "r²SCAN, with Löwdin's projections of the states", "program": "our DFT code", "known_error": "In our tests on 61 crystals, our DFT code and VASP agreed within 0.05 eV on a centre and 1 point on a share nine times in ten, but another choice of orbitals often changes a share by 10 to 60% of itself, and typically moves a centre by 0.1 eV, or by 0.3 for an early metal's d and 0.7 for a metal's p."}, "notes": ["Our DFT code projects the states on free atoms' orbitals, made orthogonal by Löwdin's method, and our own script averages over energy, so counts and shares are approximate.", "A shell's centre is the mean energy of the middle 80% of its filled states, over all its element's atoms, and its marks are the means around their 10% and 90% points. Its count includes its share of the bonds, so a formally empty shell has one too.", "Energies are from the Fermi level, and states are counted down to −12 eV, or −17 for Sc 3d. A shell may have gaps between its marks, so its centre is a mean and needn't be a level. Weight in a distant band can pull a mark far out, and the centre too.", "Densities of states are of both spins, and are converged to about 5%, except beside narrow peaks and in dips. Those at the Fermi level are averaged over about 0.1 eV, so beside a steep edge they take in its tail.", "The rest of the states lies in shells that aren't named, such as most elements' outer s, or in no orbital, as between the atoms. Most metals' empty p shells aren't projected on, so their neighbours' counts and shares take in part of that weight.", "The d shell of Sc is wide enough to take in part of the neighbours' states, so its weight in the filled states and at the Fermi level can be too high."], "structure": {"cell": {"a": 6.016, "c": 4.713}, "sites": [["Sc", "2a", 0, 0, 0], ["Ni", "8h", 0.3044, 0.3044, 0], ["Cu", "4d", 0, 0.5, 0.25]], "relaxed_in": "r²SCAN", "starting_structure": "a calculated one from the Alexandria database"}, "values": {"filled_shells": {"Sc 3d": {"electrons_per_atom": 1.9, "centre_eV": -2.53, "lower_mark_eV": -4.8, "upper_mark_eV": -0.6}, "Ni 3d": {"electrons_per_atom": 8.9, "centre_eV": -1.64, "lower_mark_eV": -3.5, "upper_mark_eV": -0.3}, "Cu 3d": {"electrons_per_atom": 9.7, "centre_eV": -3.19, "lower_mark_eV": -4.4, "upper_mark_eV": -1.3}}, "states_at_the_fermi_level_per_eV_per_atom": 0.6, "mean_states_per_eV_per_atom_in_ranges_from_the_fermi_level": {"−1.5 to 0 eV": 2.0, "−0.3 to 0 eV": 1.53, "0 to 0.3 eV": 0.55, "0 to 1.5 eV": 0.52}, "shares_at_the_fermi_level_percent": {"Ni 3d": 69, "Sc 3d": 8, "Cu 3d": 6, "the rest": 17}, "states_at_the_fermi_level_per_eV_per_atom_of_its_element": {"Sc 3d": 0.32, "Ni 3d": 0.72, "Cu 3d": 0.13}}, "ground_state": {"method": "r²SCAN", "program": "our DFT code", "energy_above_hull_meV_per_atom": 109, "magnetic_order": "none"}, "notes_on_the_results": {"notes": ["Within 1.5 eV of the Fermi level the density of states, per eV and atom and averaged over about 0.1 eV, is highest (2.79) at −0.35 eV. It stays above half of that from −0.58 to −0.12 eV. Within 1.5 eV of the Fermi level it is lowest (0.35) at +1.45 eV."]}, "run_times": {"this_property": ["Our DFT code, r²SCAN single point with density of states (7 atoms, 10×10×10 k-mesh, 18×18×18 k-mesh for the density of states): 23 s on 16 vCPUs (Intel Xeon)."]}}